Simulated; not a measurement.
{"formula": "Hf2AlGe3", "space_group": "Amm2", "property": "Bader charges", "method": {"name": "r²SCAN, with Bader's analysis of the density", "program": "our DFT code", "known_error": "In our tests on over 100 crystals, our DFT code's and VASP's mean charges of an element differed by 0.01 e in the median, and by about 0.3 e at most, in perchlorates, where our DFT code's match a calculation with all the electrons."}, "notes": ["Sites are numbered by element in the order of the structure's list, and are given only where an element's atoms differ by 0.05 e or more.", "A Bader charge is not an oxidation state: in a salt it's usually smaller, and in an alloy it also counts how the atoms share the space.", "Our own script averages the atoms' charges, and gives any maximum of the density on a bond between two like atoms of a non-metal or metalloid to those atoms.", "Electrons between the atoms, as in an electride, count as an atom's unless the density has a maximum there.", "The values leave out spin–orbit coupling."], "values": {"mean_charges_e": {"Hf": 1.37, "Al": 0.75, "Ge": -1.16}, "charges_of_unlike_sites_e": {"Ge1": -1.0, "Ge2": -0.96, "Ge3": -1.53}, "mean_basin_volumes_Å3": {"Hf": 14.7, "Al": 12.5, "Ge": 21.3}}, "structure": {"cell": {"a": 3.765, "b": 3.797, "c": 14.806}, "sites": [["Hf", "2a", 0, 0, 0], ["Hf", "2b", 0.5, 0, 0.201], ["Al", "2a", 0, 0, 0.3501], ["Ge", "2a", 0, 0, 0.664], ["Ge", "2b", 0.5, 0, 0.5356], ["Ge", "2b", 0.5, 0, 0.8512]], "relaxed_in": "r²SCAN", "starting_structure": "a calculated one, made by putting other elements into a structure from the Materials Project or the Crystallography Open Database and relaxing it with the learned potential PET-OMat"}, "ground_state": {"method": "r²SCAN", "program": "our DFT code", "energy_above_hull_meV_per_atom": 0, "magnetic_order": "none"}, "run_times": {"this_property": ["Our DFT code, r²SCAN single point with Bader charges (6 atoms, 880 k-points): 44 s on 4 vCPUs (AMD EPYC)."]}}